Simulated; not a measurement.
{"formula": "VBr2", "space_group": "P-3m1", "property": "infrared spectrum", "method": {"name": "r²SCAN+U+rVV10 (U = 1 eV on V), from the harmonic vibrations at Γ and the Born charges, with those charges from Berry phases, and with the electronic permittivity in HSE06", "program": "dft", "known_error": "In our tests of r²SCAN on 200 measured infrared and Raman lines of 41 crystals, half of the frequencies were within 1.6% and nine in ten within 7%, soft ones worst, but no intensity was compared with a measurement; none of those tests was on a magnet."}, "notes": ["By symmetry, the optical modes are A1g + Eg, seen in Raman spectra alone; and A2u + Eu, seen in infrared spectra alone.", "Only a few kinds of bond are examined in naming a mode's motion, so it may also stretch others.", "The magnetic order has less symmetry than the atoms, and the modes are averaged over its domains, so any splitting that it causes is left out.", "The lines are at their harmonic, transverse frequencies. Stability away from Γ wasn't calculated. Intensities are areas, averaged over directions and for a mole of the formula as it's written. A relative one has the largest as 100, and is null where symmetry forbids the line. Brackets give the direction of the field that is absorbed. Only the main shares of the kinetic energy are given.", "The remaining notes are on the crystal's structure and ground state.", "A non-collinear magnetic order, of which none was calculated, may be lower.", "In our tests on five chlorides and bromides, the gap in r²SCAN with a U was up to 1.5 eV too narrow.", "r²SCAN+U+rVV10 can choose the wrong magnetic order, or give one to a crystal that really has none."], "caution": "Some of these results are doubtful; see the notes after them.", "structure": {"cell": {"a": 3.775, "c": 6.22}, "sites": [["V", "1a", 0, 0, 0], ["Br", "2d", "1/3", "2/3", 0.2415]], "relaxed_in": "r²SCAN+U+rVV10 (U = 1 eV on V)", "starting_structure": "a calculated one from the Materials Project"}, "values": {"infrared_active_lines": 2, "strongest_line_cm-1": 222, "its_intensity_km_per_mol": 192, "total_intensity_km_per_mol": 219, "highest_polar_longitudinal_frequency_cm-1": 268, "lines": [{"frequency_cm-1": 122, "symmetry": "Eg", "relative_intensity": null, "raman_active": true, "kinetic_energy": "Br 100%"}, {"frequency_cm-1": 159, "symmetry": "A1g", "relative_intensity": null, "raman_active": true, "kinetic_energy": "Br 100%"}, {"frequency_cm-1": 222, "symmetry": "Eu (⊥ c)", "relative_intensity": 100, "raman_active": false, "kinetic_energy": "V 76%, Br 24%", "motion": "stretches V–Br"}, {"frequency_cm-1": 258, "symmetry": "A2u (∥ c)", "relative_intensity": 14, "raman_active": false, "kinetic_energy": "V 76%, Br 24%", "motion": "stretches V–Br"}]}, "ground_state": {"method": "r²SCAN+U+rVV10", "program": "dft", "energy_above_hull_meV_per_atom": 0, "magnetic_order": "antiferromagnetic"}, "notes_on_the_results": {"notes": ["Those differ slightly, which adds to the error of any difference between the runs, and can by itself fail a check.", "The field's k-mesh was a little too coarse. So HSE06's response is corrected by half of the change that PBEsol+U shows from that mesh to a converged one, since HSE06's electronic permittivity changed by about that share in our tests. Uncorrected, the mean electronic permittivity is 3.73. In our tests HSE06's electronic permittivity was 5% below the measured one in MnO, and 7 to 25% below PBEsol+U's in four oxides.", "The Born charges, as means over directions and each element's atoms, are 1.64 for V and −0.82 for Br. A line's dipole needn't follow from the mean Born charges, since their principal values run from 1.03 to 1.95 for V.", "The remaining notes are on the crystal's structure and ground state.", "In its magnetic order, a distortion strains the crystal by up to 0.5% and shifts atoms by up to 0.03 Å, which is averaged out in the structure that is given."]}, "run_times": {"this_property": ["r²SCAN+U+rVV10 finite-difference Γ-point phonons with their ground state (12 atoms, 30 k-points, spin-polarised): 77 s on 16 vCPUs (AMD EPYC).", "r²SCAN+U+rVV10 single point with Berry-phase polarisation, 10 runs (12 atoms, 4×4×4 k-mesh, spin-polarised): 9 to 19 s each on 16 vCPUs, summing to 2.5 min.", "HSE06 single point (12 atoms, 9 k-points, spin-polarised): 16 s on 16 vCPUs (AMD EPYC).", "HSE06 DFPT permittivity and Born charges with their ground state (12 atoms, 9 k-points, spin-polarised): 14 min on 16 vCPUs (AMD EPYC).", "PBEsol+U single point, 2 runs (12 atoms, spin-polarised): 9 s (30 k-points) and 20 s (120 k-points) on 4 vCPUs (AMD EPYC).", "PBEsol+U single point with band energies, 3 runs (12 atoms, 120 k-points, spin-polarised): from 8 s (bands at 31 k-points) to 15 s (bands at 78 k-points) on 16 vCPUs (AMD EPYC), summing to 32 s.", "PBEsol+U DFPT permittivity and Born charges with their ground state (12 atoms, 9 k-points, spin-polarised): 53 s on 4 vCPUs (AMD EPYC).", "PBEsol+U DFPT permittivity and Born charges with their ground state (12 atoms, 50 k-points, further k-points of its own for the field's response, spin-polarised): 22 s on 16 vCPUs (AMD EPYC).", "Together these used 5.2 vCPU-hours."]}}